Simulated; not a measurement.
{"formula": "WMoO4", "space_group": "P-1", "property": "surface energy and work function", "of": {"face": "(1 0 0)", "termination": "half a plane of Mo, with O at 1.02 Å beneath it as cut"}, "method": {"name": "r²SCAN on a slab", "program": "dft", "known_error": "In our r²SCAN tests on four faces of Fe and Ni, work functions were 0.25 to 1.0 eV too low, and Fe's mean surface energy matched measurement; other magnets' are untested."}, "notes": ["Those differ slightly, which adds to the error of any difference between the runs, and can by itself fail a check.", "The slab was started in the crystal's magnetic order, and no other was tried at the face.", "The surface stress is rough: in our test on one face of a metal, it went from 0.8 to 1.9 N/m with the mesh and the thickness.", "The moments are sizes, for each element's outermost atoms, however deep those lie. Each is within a sphere whose radius is about 0.4 of its atom's shortest bond, so a change in that bond at the face changes the value by that alone.", "The cut leaves half of one plane on each side, and a face that ends in a whole plane can have very different values.", "The cut breaks 22.0 Mo–O (1.99 to 2.10 Å) and 3.7 Mo–Mo (2.47 Å) bonds per nm², for the two new faces together.", "In r²SCAN+U (U = 3 eV on W and 2.7 eV on Mo) the crystal has a gap of 0.43 eV. Here it's relaxed and cut without the U, which our slabs keep only for closed shells, or for magnets with a clear gap. The slab's d or f electrons may still have settled in other orbitals than the crystal's, which isn't checked directly.", "The slab's atoms weren't shaken in DFT, so any distortion that orders the orbitals at the face may have been missed. In our tests with a U on six faces whose ions have a choice of orbitals, shaking lowered two surface energies, by 12 and 23%.", "The slab is bare and stoichiometric. A learned potential (PET-OMat) chose its cut and starting positions, from which r²SCAN relaxed it. A reconstruction may have been missed, and no other thickness was tried.", "The values leave out spin–orbit coupling.", "The remaining notes are on the crystal's structure and ground state.", "Without a U, r²SCAN can turn an insulating oxide or halide with moments into a metal.", "r²SCAN can give a metal moments that are too large, or that the real one lacks, and can choose the wrong order."], "caution": "The crystal's structure or ground state is in some doubt; see the notes after the results.", "structure": {"cell": {"a": 4.885, "b": 5.565, "c": 5.601, "alpha": 119.15, "beta": 90.15, "gamma": 90.21}, "sites": [["W", "2i", 0.0091, 0.0168, 0.2836], ["Mo", "2i", 0.4932, 0.5142, 0.7866], ["O", "2i", 0.193, 0.8034, 0.9106], ["O", "2i", 0.2171, 0.77, 0.3801], ["O", "2i", 0.2793, 0.2629, 0.8765], ["O", "2i", 0.2973, 0.2953, 0.4051]], "relaxed_in": "r²SCAN", "starting_structure": "a calculated one from the Alexandria database", "slab": {"atoms": 72, "thickness_A": 14.7, "surface_cell": {"a": 5.65, "b": 9.63, "gamma": 90.4}}}, "values": {"surface_energy_J_per_m2": 2.39, "work_function_eV": 3.76, "tensile_surface_stress_averaged_over_directions_N_per_m": -2.6, "outer_atoms_move_out_from_slab_middle_A": {"Mo": -0.39}, "moment_within_spheres_of_topmost_atoms_μB": {"Mo": 0.96}, "their_moment_within_spheres_in_the_crystal_μB": {"Mo": 0.5}}, "ground_state": {"method": "r²SCAN", "program": "dft", "energy_above_hull_meV_per_atom": 0, "magnetic_order": "antiferromagnetic"}, "notes_on_the_results": {"notes": ["The remaining notes are on the crystal's structure and ground state.", "The crystal's relaxation began in space group Cmmm with 6 atoms in the primitive cell, and didn't keep that symmetry.", "Against the structure on which the magnetic orders were first compared, the lowest one's relaxation strains the crystal by up to 1.1% and shifts atoms by up to 0.18 Å."]}, "run_times": {"this_property": ["The learned potential PET-OMat, first guess at the structure, which DFT may not use (24 atoms): 10 s on 4 vCPUs (AMD EPYC).", "The learned potential PET-OMat, screening and relaxations of candidate slabs, 3 runs (at most 96 atoms): from 1.7 min (1 face) to 8.6 min (12 faces) on 16 vCPUs (AMD EPYC), summing to 13 min.", "r²SCAN relaxation in a fixed cell (48 atoms, 56 k-points, spin-polarised, cell with vacuum, 10 steps): 30 min on 16 vCPUs (AMD EPYC).", "r²SCAN single point, 5 runs (spin-polarised): from 92 s (24 atoms, 840 k-points) to 4.2 min (72 atoms, 60 k-points, cell with vacuum) on 16 vCPUs (AMD EPYC), summing to 13 min.", "r²SCAN relaxation in a fixed cell, 2 runs (72 atoms, spin-polarised, cell with vacuum, 10 steps): 7.0 min (32 k-points) and 9.8 min (28 k-points) on 16 vCPUs (AMD EPYC).", "r²SCAN single point (72 atoms, 60 k-points, spin-polarised, cell with vacuum): 1.9 h on 16 vCPUs (AMD EPYC).", "Together these used 51 vCPU-hours.", "These runs were for 3 cuts of its faces together."]}}